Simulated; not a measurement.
{"formula": "C11H7ClN4O", "space_group": "P-1", "property": "electric field gradients and quadrupole couplings", "method": {"name": "r²SCAN+rVV10", "program": "dft", "known_error": "In our tests on 74 crystals, 83 quadrupole couplings of various elements lay typically 10% from the measured ones, and within 25% four times in five, though small ones can be far off."}, "notes": ["The gradients are for atoms at rest. Vzz is the tensor's principal value of largest size. A coupling is the size of eQVzz/h, for the isotope's tabulated quadrupole moment Q (Stone, IAEA, INDC(NDS)-0833, 2021). A site's number counts its element's sites in the structure's order.", "Our tests had no ²H, and no ¹⁴N in a molecule. Where water or a CH₃, NH₃ or NH₄ group turns, a measured coupling is an average, and can be far smaller.", "The remaining notes are on the crystal's structure and ground state.", "In a crystal of molecules, the gap in r²SCAN+rVV10 was typically 35 to 45% narrower than by G₀W₀ in our tests."], "caution": "Some of these results are doubtful; see the notes after them.", "values": {"sites": {"C1": {"Vzz_1e21_V_per_m2": 1.4, "asymmetry": 0.07}, "C2": {"Vzz_1e21_V_per_m2": 3.32, "asymmetry": 0.39}, "C3": {"Vzz_1e21_V_per_m2": -3.5, "asymmetry": 0.06}, "C4": {"Vzz_1e21_V_per_m2": -2.84, "asymmetry": 0.63}, "C5": {"Vzz_1e21_V_per_m2": -2.25, "asymmetry": 0.48}, "C6": {"Vzz_1e21_V_per_m2": -2.49, "asymmetry": 0.76}, "C7": {"Vzz_1e21_V_per_m2": 3.94, "asymmetry": 0.25}, "C8": {"Vzz_1e21_V_per_m2": 1.59, "asymmetry": 0.71}, "C9": {"Vzz_1e21_V_per_m2": 3.95, "asymmetry": 0.12}, "C10": {"Vzz_1e21_V_per_m2": 3.35, "asymmetry": 0.94}, "C11": {"Vzz_1e21_V_per_m2": -3.45, "asymmetry": 0.08}, "H1": {"Vzz_1e21_V_per_m2": 2.59, "asymmetry": 0.06, "isotope": "2H", "quadrupole_coupling_size_MHz": 0.179, "highest_NQR_line_MHz": 0.137}, "H2": {"Vzz_1e21_V_per_m2": 2.57, "asymmetry": 0.08, "isotope": "2H", "quadrupole_coupling_size_MHz": 0.177, "highest_NQR_line_MHz": 0.136}, "H3": {"Vzz_1e21_V_per_m2": 2.69, "asymmetry": 0.08, "isotope": "2H", "quadrupole_coupling_size_MHz": 0.186, "highest_NQR_line_MHz": 0.143}, "H4": {"Vzz_1e21_V_per_m2": 2.72, "asymmetry": 0.06, "isotope": "2H", "quadrupole_coupling_size_MHz": 0.188, "highest_NQR_line_MHz": 0.144}, "H5": {"Vzz_1e21_V_per_m2": 2.68, "asymmetry": 0.09, "isotope": "2H", "quadrupole_coupling_size_MHz": 0.186, "highest_NQR_line_MHz": 0.143}, "H6": {"Vzz_1e21_V_per_m2": 2.9, "asymmetry": 0.06, "isotope": "2H", "quadrupole_coupling_size_MHz": 0.201, "highest_NQR_line_MHz": 0.154}, "H7": {"Vzz_1e21_V_per_m2": 2.71, "asymmetry": 0.07, "isotope": "2H", "quadrupole_coupling_size_MHz": 0.187, "highest_NQR_line_MHz": 0.144}, "O": {"Vzz_1e21_V_per_m2": -15.1, "asymmetry": 0.24, "isotope": "17O", "quadrupole_coupling_size_MHz": 9.34, "highest_NQR_line_MHz": 2.77}, "N1": {"Vzz_1e21_V_per_m2": -6.89, "asymmetry": 0.17, "isotope": "14N", "quadrupole_coupling_size_MHz": 3.41, "highest_NQR_line_MHz": 2.7}, "N2": {"Vzz_1e21_V_per_m2": -7.49, "asymmetry": 0.32, "isotope": "14N", "quadrupole_coupling_size_MHz": 3.7, "highest_NQR_line_MHz": 3.07}, "N3": {"Vzz_1e21_V_per_m2": -8.66, "asymmetry": 0.08, "isotope": "14N", "quadrupole_coupling_size_MHz": 4.28, "highest_NQR_line_MHz": 3.29}, "N4": {"Vzz_1e21_V_per_m2": -7.48, "asymmetry": 0.5, "isotope": "14N", "quadrupole_coupling_size_MHz": 3.7, "highest_NQR_line_MHz": 3.23}, "Cl": {"Vzz_1e21_V_per_m2": 34.7, "asymmetry": 0.18, "Vzz_axis": "towards a neighbouring C", "isotope": "35Cl", "quadrupole_coupling_size_MHz": 68.5, "highest_NQR_line_MHz": 34.4}}}, "structure": {"cell": {"a": 5.836, "b": 8.808, "c": 10.063, "alpha": 82.16, "beta": 82.34, "gamma": 81.74}, "sites": [["C", "2i", 0.0061, 0.2699, 0.0671], ["C", "2i", 0.0007, 0.842, 0.3719], ["C", "2i", 0.0682, 0.7266, 0.7938], ["C", "2i", 0.1171, 0.8172, 0.0053], ["C", "2i", 0.1352, 0.2699, 0.79], ["C", "2i", 0.1361, 0.8813, 0.2377], ["C", "2i", 0.1912, 0.3439, 0.0038], ["C", "2i", 0.2615, 0.3457, 0.865], ["C", "2i", 0.2925, 0.3483, 0.552], ["C", "2i", 0.3145, 0.9642, 0.2124], ["C", "2i", 0.4604, 0.4151, 0.8074], ["H", "2i", 0.1007, 0.0547, 0.5901], ["H", "2i", 0.1087, 0.7847, 0.4494], ["H", "2i", 0.2108, 0.3568, 0.4596], ["H", "2i", 0.2849, 0.4019, 0.0636], ["H", "2i", 0.2947, 0.4641, 0.5779], ["H", "2i", 0.4103, 0.9936, 0.1158], ["H", "2i", 0.4703, 0.2902, 0.5341], ["O", "2i", 0.2762, 0.8913, 0.9559], ["N", "2i", 0.0385, 0.8123, 0.1436], ["N", "2i", 0.1327, 0.7214, 0.6804], ["N", "2i", 0.1539, 0.2617, 0.6586], ["N", "2i", 0.3714, 0.5295, 0.2335], ["Cl", "2i", 0.4056, 0.0362, 0.3446]], "relaxed_in": "r²SCAN+rVV10", "starting_structure": "a measured one from the Crystallography Open Database"}, "ground_state": {"method": "r²SCAN+rVV10", "program": "dft", "energy_above_hull_meV_per_atom": 342, "magnetic_order": "none"}, "notes_on_the_results": {"notes": ["By Löwdin's projections, Cl's p orbital along the axis of Vzz holds 1.27 electrons, and the two across it 1.93 each on average. These counts move charge from anions to cations, so they compare only between sites with like neighbours, and to about 0.03 electron. In our tests such counts followed large changes of a gradient, but not always those of about 10%.", "Where the asymmetry is near 1, Vzz's sign and axis say little."]}, "run_times": {"this_property": ["r²SCAN+rVV10 single point with electric field gradients (48 atoms, 84 k-points): 25 s on 16 vCPUs (Intel Xeon).", "r²SCAN+rVV10 single point (48 atoms, 84 k-points): 24 s on 16 vCPUs (AMD EPYC).", "Together these used 13 vCPU-minutes."]}}